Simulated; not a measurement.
{"formula": "ZnPt(CN)4", "space_group": "P4_2/mcm", "property": "dielectric response", "method": {"name": "r²SCAN perturbation theory, at 0 K", "program": "dft", "known_error": "In our tests against measurements, in r²SCAN, electronic permittivities under 5, in transition metals' compounds, were typically 10% off (4 crystals), and static ones under 20 were 4% off (85, mostly measured at room temperature)."}, "notes": ["The indices and the reflectance, at normal incidence, hold well below the gap and above the vibrations, and the polarisability is by Clausius and Mossotti's relation. A single permittivity is a mean over directions, and the single index and the reflectance follow from the mean electronic permittivity. The principal indices are listed lowest first, and the birefringence is their spread.", "Tensors have x along a and y in the plane of a and b, and a Born tensor is that of the atom at its site's listed position, with a row for each direction of the field.", "The listed frequencies are harmonic, at Γ and transverse, with each degenerate set given once. Stability away from Γ wasn't calculated.", "The values leave out spin–orbit coupling.", "The remaining notes are on the crystal's structure and ground state.", "The gap in r²SCAN is typically 20 to 30% too narrow, by our tests.", "With spin–orbit coupling a gap in r²SCAN is usually too narrow, so it needn't be nearer the real one than the gap without."], "values": {"static_permittivity": 3.41, "electronic_permittivity": 2.68, "ionic_permittivity": 0.73, "refractive_index": 1.64, "principal_refractive_indices": [1.592, 1.592, 1.725], "birefringence": 0.134, "reflectance_below_the_gap": 0.058, "electronic_polarisability_Å3_per_formula_unit": 16.5, "static_permittivity_tensor": [[3.24, 0, 0], [0, 3.24, 0], [0, 0, 3.75]], "electronic_permittivity_tensor": [[2.53, 0, 0], [0, 2.53, 0], [0, 0, 2.98]], "born_charges_e": [{"site": "Zn", "mean": 2.39, "tensor": [[2.25, 0, 0], [0, 2.25, 0], [0, 0, 2.66]]}, {"site": "Pt", "mean": -0.65, "tensor": [[-0.47, -0.62, 0], [-0.62, -0.47, 0], [0, 0, -1.02]]}, {"site": "C", "mean": 0.65, "tensor": [[0.53, 0.43, -0.4], [0.43, 0.53, -0.4], [-0.36, -0.36, 0.9]]}, {"site": "N", "mean": -1.09, "tensor": [[-0.97, -0.49, 0.6], [-0.49, -0.97, 0.6], [0.58, 0.58, -1.31]]}], "infrared_active_frequencies_cm-1": [37, 131, 175, 200, 206, 223, 498, 503, 512, 534, 544, 2236, 2239], "permittivity_that_each_adds": [0.02, 0.0, 0.0, 0.2, 0.37, 0.0, 0.02, 0.04, 0.03, 0.0, 0.0, 0.02, 0.02], "other_optical_frequencies_cm-1": [63, 83, 110, 110, 120, 147, 184, 187, 190, 204, 215, 224, 335, 339, 347, 349, 467, 470, 482, 482, 514, 543, 588, 605, 609, 2250, 2259, 2290, 2293], "highest_polar_longitudinal_frequency_cm-1": 2257}, "structure": {"cell": {"a": 5.357, "c": 13.429}, "sites": [["Zn", "2b", 0, 0, 0.25], ["Pt", "2c", 0.5, 0.5, 0], ["C", "8o", 0.3154, 0.3154, 0.1033], ["N", "8o", 0.2055, 0.2055, 0.1631]], "relaxed_in": "r²SCAN", "starting_structure": "a measured one from the Crystallography Open Database"}, "ground_state": {"method": "r²SCAN", "program": "dft", "energy_above_hull_meV_per_atom": 225, "magnetic_order": "none"}, "notes_on_the_results": {"notes": ["Of the 0.73 that the ions add to the mean permittivity, 0.37 comes from the vibration at 206 cm⁻¹ (kinetic energy 54% Zn and 30% N) and 0.20 from that at 200 cm⁻¹ (70% Zn, 13% N and 11% Pt). The polar vibrations' mean frequency, weighted by what each adds and taken over inverse squares, is 223 cm⁻¹. That leaves out those under 200 cm⁻¹, which together add only 0.03.", "The lowest optical vibration's kinetic energy is 72% Pt, 11% Zn and 10% C, and the highest one's 56% C and 44% N.", "The structure's symmetry forbids piezoelectricity."]}, "run_times": {"this_property": ["r²SCAN DFPT Γ-point phonons, permittivity and Born charges with their ground state (20 atoms, 32 k-points, further k-points of its own for the field's response): 36 s on 16 vCPUs (AMD EPYC)."]}}